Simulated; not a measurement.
{"formula": "HoPO4", "space_group": "I4_1/amd", "property": "the elastic constants, and the bulk, shear and Young's moduli", "method": {"name": "small strains, starting from the crystal as relaxed in AM05", "program": "VASP 6.6.1", "run_in": "AM05", "as_run": ["VASP strained the relaxed crystal, in AM05."], "by_quantity": ["bulk modulus: AM05, Hill's mean"], "in_general": "The cell is strained slightly along each independent direction, its atoms are relaxed, and the elastic constants are read from the stresses, in the ground state's own method and magnetic order. The moduli are Hill's means for a dense polycrystal at 0 K. They say how a perfect crystal gives at first, and nothing of when it yields or breaks. Our DFT code, VASP or ABINIT gives the forces and stresses, and our own scripts fit the constants to them. Outside our DFT code they also relax the atoms, and they correct VASP's stress for its cutoff.", "caveats": ["Our PAW files hold the 4f electrons of Ho in the core, as those of a trivalent ion, so its 4f moments and levels are left out unless a method treats that shell by name."]}, "notes": ["VASP strained the relaxed crystal, in AM05."], "caution": "Some of these results are doubtful; see the notes after them.", "values": {"bulk_modulus_in_GPa": 147, "shear_modulus_in_GPa": 66, "Young's_modulus_in_GPa": 172}, "structure": {"origin_choice": 2, "cell": {"a": 6.877, "c": 5.974}, "sites": [["Ho", "4a", 0, 0.75, 0.125], ["P", "4b", 0, 0.25, 0.375], ["O", "16h", 0, 0.0745, 0.213]], "relaxed_in": "AM05", "starting_structure": "a measured one from the Crystallography Open Database"}, "notes_on_the_results": {"notes": ["Elastic constants in GPa (atoms relaxed under strains of about 1%, x along a and y in the plane of a and b): C₁₁ = 270, C₁₂ = 30.1, C₁₃ = 98.8, C₃₃ = 374, C₄₄ = 75.6, C₆₆ = 19.6.", "A polycrystal, by Hill's mean: bulk modulus 147 GPa, shear modulus 66.0 GPa, Young's modulus 172 GPa, Poisson's ratio 0.30. The crystal is so anisotropic that the mean is only a rough guide, since Reuss's and Voigt's bounds put the shear modulus between 52.2 and 79.9 GPa."]}, "run_times": {"this_calculation": ["The learned potential PET-OMat, finite-difference Hessian to precondition DFT's relaxation, 4 runs (12 atoms): 12 s each on 4 vCPUs (AMD EPYC), summing to 48 s.", "VASP, AM05 relaxation in a fixed cell for the elastic constants, 4 runs (12 atoms, 5×5×5 k-mesh): from 73 s (2 steps) to 2.1 min (3 steps) on 16 vCPUs, summing to 6.8 min.", "Together these used 1.9 vCPU-hours."]}}